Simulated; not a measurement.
{"formula": "LaZrIn6", "space_group": "P4/mmm", "property": "electric field gradients and quadrupole couplings", "method": {"name": "r²SCAN", "program": "dft", "known_error": "In our tests on 74 crystals, 83 quadrupole couplings of various elements lay typically 10% from the measured ones, and within 25% four times in five, though small ones can be far off."}, "notes": ["The gradients are for atoms at rest. Vzz is the tensor's principal value of largest size. A coupling is the size of eQVzz/h, for the isotope's tabulated quadrupole moment Q (Stone, IAEA, INDC(NDS)-0833, 2021). A site's number counts its element's sites in the structure's order.", "Spin–orbit coupling is left out, which can move the gradients at and beside In. In our tests it moved some heavy elements' by next to nothing, and Bi's in Bi₂Se₃ by over half."], "caution": "Some of these results are doubtful; see the notes after them.", "values": {"sites": {"La": {"Vzz_1e21_V_per_m2": 4.56, "asymmetry": 0.0, "isotope": "139La", "quadrupole_coupling_size_MHz": 22.7, "highest_NQR_line_MHz": 4.87}, "Zr": {"Vzz_1e21_V_per_m2": -4.1, "asymmetry": 0.0, "isotope": "91Zr", "quadrupole_coupling_size_MHz": 17.5, "highest_NQR_line_MHz": 5.24}, "In1": {"Vzz_1e21_V_per_m2": 11.2, "asymmetry": 0.0, "Vzz_axis": "along c", "isotope": "115In", "quadrupole_coupling_size_MHz": 210, "highest_NQR_line_MHz": 35.0}, "In2": {"Vzz_1e21_V_per_m2": 11.9, "asymmetry": 0.0, "Vzz_axis": "along c", "isotope": "115In", "quadrupole_coupling_size_MHz": 221, "highest_NQR_line_MHz": 36.9}, "In3": {"Vzz_1e21_V_per_m2": 12.6, "asymmetry": 0.1, "Vzz_axis": "at right angles to c", "isotope": "115In", "quadrupole_coupling_size_MHz": 235, "highest_NQR_line_MHz": 39.1}}}, "structure": {"cell": {"a": 4.639, "c": 9.158}, "sites": [["La", "1a", 0, 0, 0], ["Zr", "1b", 0, 0, 0.5], ["In", "1c", 0.5, 0.5, 0], ["In", "1d", 0.5, 0.5, 0.5], ["In", "4i", 0, 0.5, 0.2633]], "relaxed_in": "r²SCAN", "starting_structure": "a calculated one from the Alexandria database"}, "ground_state": {"method": "r²SCAN", "program": "dft", "energy_above_hull_meV_per_atom": 22, "magnetic_order": "none"}, "notes_on_the_results": {"notes": ["By Löwdin's projections, In1's p orbital along the axis of Vzz holds 0.54 electrons, and the two across it 0.68 each on average; In2's p orbital along the axis of Vzz holds 0.57 electrons, and the two across it 0.75 each on average; In3's p orbital along the axis of Vzz holds 0.55 electrons, and the two across it 0.72 each on average. These counts move charge from anions to cations, so they compare only between sites with like neighbours, and to about 0.03 electron. In our tests an imbalance of under 0.2 electron followed the gradient poorly.", "At La and Zr, a coarser mesh of k-points may change the gradient by up to a quarter, or by 0.04 × 10²¹ V/m² where it is small."]}, "run_times": {"this_property": ["r²SCAN single point with electric field gradients (8 atoms, 1,944 k-points): 17 s on 16 vCPUs (AMD EPYC).", "r²SCAN single point with electric field gradients (8 atoms, 968 k-points): 26 s on 4 vCPUs (AMD EPYC).", "r²SCAN single point (8 atoms, 432 k-points): 18 s on 4 vCPUs (AMD EPYC).", "Together these used 7.5 vCPU-minutes."]}}